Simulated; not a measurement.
{"formula": "La2Ni3PtSi4", "space_group": "P-4m2", "property": "orbital make-up of the electronic states", "method": {"name": "r²SCAN, with Löwdin's projections of the states", "program": "our DFT code", "known_error": "In our tests on 61 crystals, our DFT code and VASP agreed within 0.05 eV on a centre and 1 point on a share nine times in ten, but another choice of orbitals often changes a share by 10 to 60% of itself, and typically moves a centre by 0.1 eV, or by 0.3 for an early metal's d and 0.7 for a metal's p."}, "notes": ["Our DFT code projects the states on free atoms' orbitals, made orthogonal by Löwdin's method, and our own script averages over energy, so counts and shares are approximate.", "A shell's centre is the mean energy of the middle 80% of its filled states, over all its element's atoms, and its marks are the means around their 10% and 90% points. Its count includes its share of the bonds, so a formally empty shell has one too.", "Energies are from the Fermi level, and states are counted down to −12 eV, or −17 for La 5d and Si 3p. A shell may have gaps between its marks, so its centre is a mean and needn't be a level. Weight in a distant band can pull a mark far out, and the centre too.", "Densities of states are of both spins, and are converged to about 5%, except beside narrow peaks and in dips. Those at the Fermi level are averaged over about 0.1 eV, so beside a steep edge they take in its tail.", "The rest of the states lies in shells that aren't named, such as most elements' outer s, or in no orbital, as between the atoms. Most metals' empty p shells aren't projected on, so their neighbours' counts and shares take in part of that weight.", "The d shell of La is wide enough to take in part of the neighbours' states, so its weight in the filled states and at the Fermi level can be too high.", "The f shell of La is empty in the free atom, so its count is mixed in from other states, and its weight in the filled states and at the Fermi level depends much on the projection.", "These states are calculated without spin–orbit coupling, which would split Pt 5d."], "values": {"filled_shells": {"La 5d": {"electrons_per_atom": 2.4, "centre_eV": -2.92, "lower_mark_eV": -8.1, "upper_mark_eV": -0.4}, "La 4f": {"electrons_per_atom": 0.2, "centre_eV": -2.11, "lower_mark_eV": -5.6, "upper_mark_eV": -0.3}, "Ni 3d": {"electrons_per_atom": 8.8, "centre_eV": -2.19, "lower_mark_eV": -3.6, "upper_mark_eV": -1.0}, "Pt 5d": {"electrons_per_atom": 8.9, "centre_eV": -4.33, "lower_mark_eV": -6.1, "upper_mark_eV": -2.0}, "Si 3p": {"electrons_per_atom": 2.9, "centre_eV": -3.45, "lower_mark_eV": -7.6, "upper_mark_eV": -0.7}}, "states_at_the_fermi_level_per_eV_per_atom": 0.59, "mean_states_per_eV_per_atom_in_ranges_from_the_fermi_level": {"−1.5 to 0 eV": 0.69, "−0.3 to 0 eV": 0.6, "0 to 0.3 eV": 0.52, "0 to 1.5 eV": 0.38}, "shares_at_the_fermi_level_percent": {"Ni 3d": 28, "Si 3p": 27, "La 5d": 24, "Pt 5d": 9, "La 4f": 3, "the rest": 9}, "states_at_the_fermi_level_per_eV_per_atom_of_its_element": {"La 5d": 0.72, "La 4f": 0.083, "Ni 3d": 0.56, "Pt 5d": 0.53, "Si 3p": 0.39}}, "structure": {"cell": {"a": 4.097, "c": 9.858}, "sites": [["La", "2g", 0, 0.5, 0.2589], ["Ni", "1a", 0, 0, 0], ["Ni", "2g", 0, 0.5, 0.6183], ["Pt", "1b", 0.5, 0.5, 0], ["Si", "1c", 0.5, 0.5, 0.5], ["Si", "1d", 0, 0, 0.5], ["Si", "2g", 0, 0.5, 0.8666]], "relaxed_in": "r²SCAN", "starting_structure": "a calculated one from the Alexandria database"}, "ground_state": {"method": "r²SCAN", "program": "our DFT code", "energy_above_hull_meV_per_atom": 14, "magnetic_order": "none"}, "notes_on_the_results": {"notes": ["Within 1.5 eV of the Fermi level the density of states, per eV and atom and averaged over about 0.1 eV, is highest (0.93) at the lower end of that range. Within 1.5 eV of the Fermi level it is lowest (0.24) at the upper end of that range."]}, "run_times": {"this_property": ["Our DFT code, r²SCAN single point with density of states (10 atoms, 324 k-points, 1,792-point k-mesh for the density of states): 26 s on 16 vCPUs (AMD EPYC)."]}}